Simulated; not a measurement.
{"formula": "Ag12Ga3Sn", "space_group": "P4/mmm", "property": "orbital make-up of the electronic states", "method": {"name": "r²SCAN, with Löwdin's projections of the states", "program": "our DFT code", "known_error": "In our tests on 61 crystals, our DFT code and VASP agreed within 0.05 eV on a centre and 1 point on a share nine times in ten, but another choice of orbitals often changes a share by 10 to 60% of itself, and typically moves a centre by 0.1 eV, or by 0.3 for an early metal's d and 0.7 for a metal's p."}, "notes": ["Our DFT code projects the states on free atoms' orbitals, made orthogonal by Löwdin's method, and our own script averages over energy, so counts and shares are approximate.", "A shell's centre is the mean energy of the middle 80% of its filled states, over all its element's atoms, and its marks are the means around their 10% and 90% points. Its count includes its share of the bonds, so a formally empty shell has one too.", "Energies are from the Fermi level, and states are counted down to −12 eV, or −17 for Ga 4s, Ga 4p, Sn 5s and Sn 5p. A shell may have gaps between its marks, so its centre is a mean and needn't be a level. Weight in a distant band can pull a mark far out, and the centre too.", "Densities of states are of both spins, and are converged to about 5%, except beside narrow peaks and in dips. Those at the Fermi level are averaged over about 0.1 eV, so beside a steep edge they take in its tail.", "The rest of the states lies in shells that aren't named, such as most elements' outer s, or in no orbital, as between the atoms. Most metals' empty p shells aren't projected on, so their neighbours' counts and shares take in part of that weight.", "These states are calculated without spin–orbit coupling, which would split Sn 5p.", "The remaining notes are on the crystal's structure and ground state.", "r²SCAN puts grey tin, the reference for Sn, about 0.1 eV per atom too far below white tin, the metal (against the real difference in Mehl et al., arXiv:2010.07168). So a metal's formation energy can be about 0.1 eV too high for each Sn atom, as our fit to measured intermetallics also finds, with a wide scatter. That changes its energy above the hull only where elemental Sn is a competing phase."], "structure": {"cell": {"a": 4.133, "c": 16.342}, "sites": [["Ag", "1a", 0, 0, 0], ["Ag", "1b", 0, 0, 0.5], ["Ag", "2g", 0, 0, 0.2448], ["Ag", "4i", 0, 0.5, 0.1224], ["Ag", "4i", 0, 0.5, 0.3672], ["Ga", "1c", 0.5, 0.5, 0], ["Ga", "2h", 0.5, 0.5, 0.2459], ["Sn", "1d", 0.5, 0.5, 0.5]], "relaxed_in": "r²SCAN", "starting_structure": "a calculated one from the Alexandria database"}, "values": {"filled_shells": {"Ag 4d": {"electrons_per_atom": 9.8, "centre_eV": -5.08, "lower_mark_eV": -6.3, "upper_mark_eV": -3.8}, "Ga 4s": {"electrons_per_atom": 1.5, "centre_eV": -6.36, "lower_mark_eV": -8.7, "upper_mark_eV": -1.5}, "Ga 4p": {"electrons_per_atom": 2.5, "centre_eV": -3.33, "lower_mark_eV": -6.5, "upper_mark_eV": -0.4}, "Sn 5s": {"electrons_per_atom": 1.7, "centre_eV": -7.42, "lower_mark_eV": -9.6, "upper_mark_eV": -1.8}, "Sn 5p": {"electrons_per_atom": 3.1, "centre_eV": -3.36, "lower_mark_eV": -6.4, "upper_mark_eV": -0.5}}, "states_at_the_fermi_level_per_eV_per_atom": 0.32, "mean_states_per_eV_per_atom_in_ranges_from_the_fermi_level": {"−1.5 to 0 eV": 0.32, "−0.3 to 0 eV": 0.31, "0 to 0.3 eV": 0.31, "0 to 1.5 eV": 0.28}, "shares_at_the_fermi_level_percent": {"Ga 4p": 37, "Ag 4d": 14, "Sn 5p": 12, "Ga 4s": 7, "Sn 5s": 2, "the rest": 28}, "states_at_the_fermi_level_per_eV_per_atom_of_its_element": {"Ag 4d": 0.059, "Ga 4s": 0.12, "Ga 4p": 0.63, "Sn 5s": 0.11, "Sn 5p": 0.63}}, "ground_state": {"method": "r²SCAN", "program": "our DFT code", "energy_above_hull_meV_per_atom": 45, "magnetic_order": "none"}, "notes_on_the_results": {"notes": ["Within 1.5 eV of the Fermi level the density of states, per eV and atom and averaged over about 0.1 eV, is highest (0.34) at −0.60 eV. Within 1.5 eV of the Fermi level it is lowest (0.24) at +1.35 eV."]}, "run_times": {"this_property": ["Our DFT code, r²SCAN single point with density of states (16 atoms, 243 k-points, 1,024-point k-mesh for the density of states): 89 s on 16 vCPUs (Intel Xeon)."]}}